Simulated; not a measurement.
{"step": "AlH(acac)* → AlH* + acac*", "abbreviations": {"acac": "acetylacetonate, C5H7O2"}, "face": "Al₃Sc(111)", "about": "Part of a network of reactions for the thermal atomic layer deposition of Al3Sc on itself. The slab was cut from the crystal at rev-vdW-DF2's lattice (a = 4.094 Å), and is 7.3 Å thick, with its lowest 50% of atoms held and Al and Sc outermost. In rev-vdW-DF2 it had the lowest surface energy of 9 endings of 5 low-index faces that aren't polar, each in its smallest cell, at chemical potentials midway between those of the film's equilibria with its two neighbouring solids. In rev-vdW-DF2's tests of this slab with Cl, CO and an adatom, a finer k-mesh than the energies' moved an energy of adsorption by up to 0.03 eV (2.3%), a wider cell (where the site was the same) by 0.04 eV (2.8%), and more held layers by 0.11 eV (7.6%), where the percentages are of those energies' mean size.", "method": "Plane-wave PAW DFT in our DFT code. rev-vdW-DF2 made the structures and vibrations, from starts that learned potentials proposed, and r²SCAN+rVV10, optB88-vdW and RPBE are single points on those structures. optB88-vdW is close kin to rev-vdW-DF2, so their agreement shows little, and RPBE has no dispersion, so it binds large fragments too weakly. A star marks what is adsorbed. Each fragment is alone in its cell on a clean face, where a film that grows is crowded and rough. Energies are electronic, with no zero-point energy unless they say so. The slab is Al48Sc16, with its lowest 32 atoms held, in a cell of 1.16 nm² by 25 Å, with a dipole correction. Its k-mesh is 2×2 shifted for structures and 3×3 shifted for energies, which are extrapolated from a Gaussian smearing of 0.2 eV. Each energy had a search for lower electronic states. rev-vdW-DF2's also tested for a magnet, and the other methods have spin only where it found one. Wavenumbers are with the slab held still, so by the reduced mass the stretch of a bond to one of its atoms is too low, by up to about half where that atom is much the lighter. Reactants and products are each at their lowest found, and apart, from runs that aren't among those timed here. Atoms count as bonded within 1.22 times the sum of their covalent radii plus 0.1 Å, and hollows of different stacking aren't told apart.", "search": "The learned potential PET-MAD began 32 scans, and refined the lowest. Another learned potential climbed from 32 copies of the lowest tops. DFT tried 3 of the lowest paths, and a lower one may exist. Moves between sites and conformers are taken to be faster than the step. One calculator jumped between all these structures, which is the likely cause of any warning on its trajectory's energy.", "known_errors": ["Against 15 barriers of small molecules on Ru, Rh, Ir and NiAl, derived from measurements (three are those of functionals that match molecular beams, one of them RPBE), the mean absolute error was 0.41 eV (46% of the mean size) in rev-vdW-DF2, 0.50 (55%) in r²SCAN+rVV10, 0.35 (39%) in optB88-vdW and 0.16 (18%) in RPBE. On average rev-vdW-DF2 put the 7 from the gas 0.56 eV (77%) too low, the 5 splittings on the surface 0.29 eV (31%) too low and the 3 recombinations 0.28 eV (22%) too high. In rev-vdW-DF2, 29 differences between them of over 0.2 eV (0.87 on average) were 58% off, and 86% had the right sign. So rev-vdW-DF2 missed our pass mark (0.2 eV and 25%, with differences under 50% off and 85% right in sign). RPBE met it. Trends between faces are barely tested. No measured case had a halogen, a precursor or a large ligand, or was on Mo or a silicide.", "In all 26 whole reactions that were checked against tabulated enthalpies (of metal halides, carbonyls and RuO₄), all four methods put the way from the gaseous precursor to the film too far uphill, by a mean 1.6 to 1.9 eV a molecule (47% to 57% of the mean size). Their spread doesn't show this error, and how it's shared among the steps is unknown.", "A random 162 steps were searched again on PET-MAD alone, about three times as hard and from another seed. In rev-vdW-DF2 its top was over 0.1 eV lower (about 14% of a typical barrier) in 24, and that much higher in 11. Only 10 of the lower ones were converged saddles that lead to the products, and those were at most 0.5 eV lower.", "As a test of the program alone, VASP made r²SCAN+rVV10 single points on the same structures for 1099 steps of smaller fragments without spin. Its barriers differed from our DFT code's by a mean 0.004 eV (0.6% of their mean size), and by at most 0.03."], "outcome": "The top is a saddle that was converged on DFT's forces, with a negative curvature along its mode. DFT relaxations from its two sides gave the structures before and after it. Those could stop at 0.05 eV/Å, so either may be a shelf and no true minimum. It's the highest point of a path of several stages, not all of which DFT followed. The reactants are still whole on both sides of this saddle, so it only changes how they're bound. A further search went on from there towards the products, and its top lies 0.11 eV lower in rev-vdW-DF2.", "top_above_the_reactants_eV": {"rev-vdW-DF2": 0.67, "r²SCAN+rVV10": 0.83, "optB88-vdW": 0.63, "RPBE": 1.5, "range": "0.87 eV, 96% of their mean size (0.20 eV without RPBE)"}, "reaction_energy_eV": {"rev-vdW-DF2": 0.14, "r²SCAN+rVV10": 0.11, "optB88-vdW": 0.13, "RPBE": 0.56, "range": "0.45 eV, 191% of their mean size (0.03 eV without RPBE)", "signs": "agree"}, "rates": {"about": "By transition-state theory, at kT/h over the highest in free energy of the top and the two sides, with no tunnelling, diffusion or count of equivalent paths. Where two fragments meet, a constant is per site, and is to be multiplied by both coverages. The adsorbate's atoms vibrate harmonically on a rigid slab, with imaginary modes and those under 50 cm⁻¹ raised to that, which understates the entropy of what is loosely bound.", "°C": [200, 300, 400], "forward": {"rev-vdW-DF2_zero_point_change_to_the_top_eV": -0.09, "rev-vdW-DF2_prefactor_over_the_top_at_300_°C_per_s": "1.4e+11", "log10_rate_constant_per_s": {"rev-vdW-DF2": [4.9, 6.0, 6.8], "r²SCAN+rVV10": [3.2, 4.6, 5.6], "optB88-vdW": [5.4, 6.4, 7.1], "RPBE": [-3.9, -1.3, 0.6], "range": [9.3, 7.7, 6.5], "range_without_RPBE": [2.2, 1.8, 1.5]}}, "backward": {"rev-vdW-DF2_zero_point_change_to_the_top_eV": -0.02, "rev-vdW-DF2_prefactor_over_the_top_at_300_°C_per_s": "4.6e+11", "log10_rate_constant_per_s": {"rev-vdW-DF2": [6.3, 7.2, 7.9], "r²SCAN+rVV10": [4.3, 5.6, 6.5], "optB88-vdW": [6.6, 7.5, 8.1], "RPBE": [1.9, 3.6, 4.8], "range": [4.7, 3.9, 3.3], "range_without_RPBE": [2.3, 1.9, 1.6]}}}, "in_rev-vdW-DF2": {"apart": {"AlH(acac)*": "Al to 1 Al and 1 Sc; H to 1 Sc", "AlH*": "Al to 3 Al", "acac*": "O to 1 Al and 1 Sc (×2)"}, "along_the_path": {"before": {"eV_against_the_top_on_the_structures_mesh": -0.6, "parting_Al1–O15_Å": 1.9, "bonded": "Al to 1 Al and 1 Sc; C to 1 Sc (×2); O to 1 Sc; C to 1 Al and 1 Sc; O to 1 Al and 1 Sc"}, "top": {"eV_against_the_top_on_the_structures_mesh": 0.0, "parting_Al1–O15_Å": 1.9, "bonded": "Al to 2 Al and 1 Sc; O to 1 Al and 1 Sc (×2); C to 1 Al"}, "after": {"eV_against_the_top_on_the_structures_mesh": -0.22, "parting_Al1–O15_Å": 1.92, "bonded": "Al to 2 Al and 1 Sc; O to 2 Al and 1 Sc; C to 1 Al; O to 1 Al and 1 Sc"}}, "at_the_top": {"bonds_to_the_slab_Å": {"Al1–Al(s)": [2.62, 3.0], "Al1–Sc(s)": [2.79], "O7–Al(s)": [2.0], "O7–Sc(s)": [2.21], "C10–Al(s)": [2.18], "O15–Al(s)": [2.13], "O15–Sc(s)": [2.24]}, "own_bonds_Å": {"C2–C6": 1.49, "C6–O7": 1.39, "C6–C8": 1.35, "C8–C10": 1.48, "C10–C11": 1.53, "Al1–O15": 1.9, "C10–O15": 1.52, "Al1–H16": 1.59}, "bader_charge_e": -2.03, "bader_charges_e": {"Al1": 1.11, "C2": 0.03, "C6": 0.43, "O7": -1.38, "C8": -0.05, "C10": -0.17, "C11": 0.02, "O15": -1.4}, "work_function_eV": {"clean": 4.43, "with_it": 3.91}, "d_band_centre_of_the_bonded_atoms_when_clean_eV": 1.95, "largest_move_of_a_slab_atom_Å": 0.32, "wavenumbers_cm-1": "65i 82 90 115 141 170 185 208 222 244 250 267 276 358 386 396 414 478 499 530 569 660 667 789 868 920 979 1010 1016 1040 1145 1159 1291 1345 1359 1409 1414 1423 1428 1603 1859 2900 2907 2958 2963 3000 3035 3069", "structure_Å": "Al1 0.00 0.00 1.98; C2 2.95 2.80 3.33; H3 3.82 3.11 2.73; H4 3.20 1.84 3.81; H5 2.77 3.55 4.11; C6 1.74 2.63 2.46; O7 1.90 1.71 1.44; C8 0.54 3.21 2.69; H9 0.51 3.91 3.52; C10 -0.74 3.02 1.97; C11 -1.90 3.33 2.92; H12 -1.86 2.68 3.81; H13 -2.88 3.18 2.43; H14 -1.85 4.38 3.25; O15 -0.93 1.59 1.51; H16 0.34 -0.16 3.53; Sc(s) 0.46 1.61 -0.24; Al(s) -1.00 -1.07 -0.19; Al(s) 1.88 -1.01 -0.13; Al(s) 3.37 1.52 0.10; Al(s) -0.96 4.19 0.15; Al(s) -2.45 1.45 0.02"}}, "run_times": ["a search for a fragment's poses with the learned potential PET-MAD (80 atoms): 1,413 s on 16 vCPUs (Intel Xeon).", "a search for a step's saddles with the learned potential PET-MAD, 2 runs (80 atoms): 801 to 2,700 s each on 16 vCPUs (Intel Xeon).", "rev-vdW-DF2 search for a saddle and its ends in our DFT code, with the learned potential PET-MAD choosing the steps, 2 runs (80 atoms): 591 to 692 s each on 16 vCPUs (AMD EPYC, Intel Xeon).", "rev-vdW-DF2 relaxation of a slab in our DFT code (64 atoms): 17 s on 16 vCPUs (AMD EPYC).", "rev-vdW-DF2 single point on a slab in our DFT code, with a search for lower electronic states, 3 runs (64 to 80 atoms): 14 to 319 s each on 16 vCPUs (AMD EPYC, Intel Xeon).", "r²SCAN+rVV10 single point on a slab in our DFT code, with a search for lower electronic states, 2 runs (64 to 80 atoms): 59 to 85 s each on 16 vCPUs (AMD EPYC).", "optB88-vdW single point on a slab in our DFT code, with a search for lower electronic states, 2 runs (64 to 80 atoms): 23 to 60 s each on 16 vCPUs (AMD EPYC, Intel Xeon).", "RPBE single point on a slab in our DFT code, with a search for lower electronic states, 2 runs (64 to 80 atoms): 12 to 39 s each on 16 vCPUs (AMD EPYC, Intel Xeon).", "searches for saddles and their ends with a learned potential, and not DFT (80 atoms): 35 s on one shared H100.", "rev-vdW-DF2 force constants of an adsorbate by finite differences in our DFT code, 3 runs (80 atoms): 244 to 480 s each on 16 vCPUs (AMD EPYC, Intel Xeon)."]}